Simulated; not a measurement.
{"formula": "Li2NiW2O8", "space_group": "P-1", "property": "orbital make-up of the electronic states", "method": {"name": "r²SCAN+U (U = 2.4 eV on Ni and 3 eV on W), with Löwdin's projections of the states", "program": "our DFT code", "known_error": "In our tests on eleven compounds of Cr to Ni, VASP's U, which acts on other orbitals than our DFT code's, gave the d states 1 to 9 points more of the valence edge, in one made the lowest empty state another band's, and moved the d states' centre up by up to 0.4 eV and the anion's p down by up to 0.6 in the five where those were compared, while another choice of orbitals often changes a share by 10 to 60% of itself."}, "notes": ["Our DFT code projects the states on free atoms' orbitals, made orthogonal by Löwdin's method, and our own script averages over energy, so counts and shares are approximate.", "A shell's centre is the mean energy of the middle 80% of its filled states, over all its element's atoms, and its marks are the means around their 10% and 90% points. Its count includes its share of the bonds, so a formally empty shell has one too.", "What a shell has below the lowest energy that is counted, as in the 2s bands of N, O and F, is left out, so its count can be short.", "Energies are from the valence-band top, and states are counted down to −12 eV. A shell may have gaps between its marks, so its centre is a mean and needn't be a level. Weight in a distant band can pull a mark far out, and the centre too.", "The U lowers the filled states of the shell that it acts on and raises the empty ones, so these figures depend on its size.", "The shares of the highest filled and the lowest empty state are means over any states that are degenerate with them. Those within 0.3 eV can differ, since a flatter band nearby can outweigh that state.", "The rest of the states lies in shells that aren't named, such as most elements' outer s, or in no orbital, as between the atoms. Most metals' empty p shells aren't projected on, so their neighbours' counts and shares take in part of that weight.", "These states are calculated without spin–orbit coupling, which would split W 5d.", "The remaining notes are on the crystal's structure and ground state.", "In our tests on oxides of divalent Mn or Ni, the gap in r²SCAN with a U was mostly too narrow, by up to 1.8 eV.", "r²SCAN+U can choose the wrong magnetic order, or give one to a crystal that really has none."], "values": {"filled_shells": {"Ni 3d": {"electrons_per_atom": 8.2, "centre_eV": -2.29, "lower_mark_eV": -5.0, "upper_mark_eV": -0.6}, "W 5d": {"electrons_per_atom": 3.0, "centre_eV": -4.23, "lower_mark_eV": -5.6, "upper_mark_eV": -2.0}, "O 2p": {"electrons_per_atom": 4.9, "centre_eV": -2.64, "lower_mark_eV": -5.2, "upper_mark_eV": -0.6}}, "shares_within_0.3_eV_of_the_valence_band_top_percent": {"O 2p": 78, "Ni 3d": 18, "W 5d": 2, "the rest": 2}, "shares_within_0.3_eV_of_the_conduction_band_bottom_percent": {"W 5d": 44, "Ni 3d": 35, "O 2p": 16, "the rest": 5}, "shares_of_the_highest_filled_state_percent": {"O 2p": 78, "Ni 3d": 17, "W 5d": 2, "the rest": 3}, "shares_of_the_lowest_empty_state_percent": {"W 5d": 48, "Ni 3d": 31, "O 2p": 18, "the rest": 4}}, "structure": {"cell": {"a": 4.904, "b": 5.595, "c": 5.825, "alpha": 108.88, "beta": 91.48, "gamma": 115.45}, "sites": [["Li", "2i", 0.4684, 0.9315, 0.2549], ["Ni", "1a", 0, 0, 0], ["W", "2i", 0.2372, 0.4661, 0.6679], ["O", "2i", 0.012, 0.7526, 0.1883], ["O", "2i", 0.0484, 0.7211, 0.6683], ["O", "2i", 0.457, 0.2752, 0.5425], ["O", "2i", 0.466, 0.241, 0.0769]], "relaxed_in": "r²SCAN+U (U = 2.4 eV on Ni and 3 eV on W)", "starting_structure": "a measured one from the Crystallography Open Database"}, "ground_state": {"method": "r²SCAN+U", "program": "our DFT code", "energy_above_hull_meV_per_atom": 0, "magnetic_order": "antiferromagnetic"}, "run_times": {"this_property": ["Our DFT code, r²SCAN+U single point with density of states (26 atoms, 80 k-points, 720-point k-mesh for the density of states, spin-polarised): 6.4 min on 16 vCPUs (AMD EPYC)."]}}